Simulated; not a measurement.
{"formula": "CuAu12Zn7", "space_group": "R-3", "property": "plasma frequency and Fermi velocity", "method": {"name": "r²SCAN", "program": "The DFT code and BoltzTraP2 26.3.1", "known_error": "In our tests on 28 metals, its plasma frequencies missed the measured ones by 13% in the median and were mostly too high, most of all in the magnets Fe and FeSn, at 1.7 and 2.6 times the measured."}, "notes": ["BoltzTraP2 interpolated the bands from 15786 irreducible k-points. The sums over the Fermi surface are at 300 K, without spin–orbit coupling. The plasma frequency is Drude's, unscreened. All electrons are taken to have one mean free path λ, which isn't calculated. Correlations that make electrons heavier are left out."], "structure": {"cell": {"a": 11.969, "c": 8.089}, "sites": [["Cu", "3a", 0, 0, 0], ["Au", "18f", 0.0303, 0.2312, 0.5677], ["Au", "18f", 0.0617, 0.2341, 0.914], ["Zn", "3b", 0, 0, 0.5], ["Zn", "18f", 0.054, 0.2209, 0.2412]], "relaxed_in": "r²SCAN", "starting_structure": "a calculated one from the Alexandria database"}, "values": {"plasma_frequency_eV": 5.73, "rms_fermi_velocity_1e5_m_per_s": 9.02, "resistivity_times_mean_free_path_1e-16_ohm_m2": 14.2, "lowest_plasma_frequency_eV": 4.92, "highest_plasma_frequency_eV": 6.09, "resistivity_times_mean_free_path_along_best_axis_1e-16_ohm_m2": 12.8, "resistivity_times_mean_free_path_along_worst_axis_1e-16_ohm_m2": 18.2}, "ground_state": {"method": "r²SCAN", "program": "dft", "energy_above_hull_meV_per_atom": 51, "magnetic_order": "none"}, "notes_on_the_results": {"notes": ["The plasma frequency is 6.09 eV in the ab plane and 4.92 along c, with a root mean square of 5.73. On their own k-mesh, these sums have 0.26 states per eV and atom at the Fermi level.", "The resistivity times λ is 12.8 × 10⁻¹⁶ Ω m² in the ab plane and 18.2 along c, with a harmonic mean of 14.2."]}, "run_times": {"this_property": ["r²SCAN single point with band energies, 51 runs (20 atoms, 162 k-points): from 29 s (bands at 44 k-points) to 5.1 min (bands at 658 k-points) on 16 vCPUs, summing to 2.2 h.", "BoltzTraP2, band interpolation and Boltzmann transport, 5 runs (20 atoms, 7 bands): from 5 s (125 irreducible k-points) to 31 s (2,410 irreducible k-points) on 4 vCPUs (AMD EPYC), summing to 58 s.", "BoltzTraP2, band interpolation and Boltzmann transport, 2 runs (20 atoms, 7 bands): 3.4 min (7,790 irreducible k-points) and 16 min (15,786 irreducible k-points) on 32 vCPUs.", "Together these used 45 vCPU-hours."]}}